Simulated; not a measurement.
{"formula": "Sr2MgZn2", "space_group": "P4/mbm", "property": "optical response and colour of a metal", "method": {"name": "r²SCAN", "program": "dft", "known_error": "In our tests on 21 metals, its reflectance near 633 nm missed the measured one by 4 percentage points in the median, but by 19 to 28 in copper, TiN and AuAl₂, and in an earlier test by 38 in VN."}, "notes": ["The spectrum is that of independent particles, without local fields or spin–orbit coupling. The free electrons' damping isn't calculated, but taken as 0.1 eV. The transitions between bands are smeared by 0.1 eV, and their lifetimes, which would smooth peaks and dips, are left out.", "A reflectance is a flat surface's at normal incidence, and the colour is that of its mirror reflection in daylight. They and ε are means over polarisations. The film is free-standing and has that mean ε, and the sunlight is AM1.5G. The sphere is far smaller than the wavelength, and a value for a range is a mean over photon energy. The dip is the lowest clear local minimum from 390 to 750 nm, and its place is only rough.", "The lowest plasmon is taken as the first energy at which ε₁ rises through zero with an ε₂ under 2, or under 5 if that zero is sharp. The strongest peak of energy loss can lie far higher. Over 8 eV ε₁ often grazes zero, so the plasmon can be many eV wide, and another zero could have counted. Its energy hasn't been tested against measurement."], "caution": "The crystal's structure or ground state is in some doubt; see the notes after the results.", "structure": {"cell": {"a": 8.195, "c": 4.421}, "sites": [["Sr", "4g", 0.1848, 0.6848, 0], ["Mg", "2b", 0, 0, 0.5], ["Zn", "4h", 0.3899, 0.8899, 0.5]], "relaxed_in": "r²SCAN", "starting_structure": "a calculated one from the Alexandria database"}, "values": {"unscreened_plasma_energy_of_free_electrons_eV": 4.09, "least_unscreened_plasma_energy_over_polarisations_eV": 3.86, "polarisation_of_plasmon_and_onset": "along c", "lowest_plasmon_eV": 9.88, "interband_onset_eV": null, "reflectance_percent": {"450 nm": 56, "550 nm": 52, "633 nm": 71, "650 nm": 72}, "permittivity_at_633_nm": {"ε1": -9.1, "ε2": 6.2}, "dip_in_reflectance": {"wavelength_nm": 520, "reflectance_percent": 47}, "interband_ε2": {"0.5 eV": 62, "0.75 eV": 42, "1 eV": 30, "1.25 eV": 19, "1.5 eV": 10, "2 eV": 5.6, "3 eV": 5.9, "5 eV": 1.9}, "plasmonic_quality_−ε1/ε2_at_633_nm": 1.5, "colour_CIELAB": {"L*": 80, "a*": 14, "b*": 2, "C*": 14}, "sunlight_absorbed_by_an_opaque_piece_percent": 30, "daylight_through_a_10_nm_film_percent": 51, "width_of_hyperbolic_range_eV": 0.0, "absorption_of_a_small_sphere_in_water_um2_per_um3": {"400 to 700 nm": 34, "700 to 1350 nm": 5.3}, "mean_interband_ε2_from_800_to_2500_nm": 30}, "ground_state": {"method": "r²SCAN", "program": "dft", "energy_above_hull_meV_per_atom": 50, "magnetic_order": "none"}, "notes_on_the_results": {"notes": ["The free electrons' plasma energy is 4.09 eV (3.9 across c and 4.5 along c). The plasmon is given for light polarised along c, where the crystal conducts best. That polarisation's ε₁ first rises through zero at 2.41 eV, but with an ε₂ of 6.4 that is too damped to count as a plasmon. The lowest zero that is sharp, or has little loss, is the plasmon at 9.88 eV.", "Up to 8 eV, the mean ε₂ of the transitions between bands has local peaks of 8.2 at 2.6 eV and 2.4 at 6.1 eV. For light polarised along c, the ε₂ of the transitions between bands is already over 1 at 0.3 eV, the lowest energy that is looked at, so no onset is given. A clear window, in which it stays under 1 just above the plasmon, is looked for only where the plasmon lies under 5 eV.", "At 633 nm, by axis, ε is −11 + 5.7i across c and −5.7 + 7.1i along c. Depending on the polarisation, it reflects 77% across c and 59% along c, a contrast of 18 points.", "Between 0.5 and 5 eV, a small sphere of it in water absorbs with its most prominent peak at 4.34 eV, where its cross-section for each volume is 195 μm² per μm³ and ε is −2.9 + 1.9i for the polarisation that absorbs most. The sphere's plasmon needs ε₁ near −3.5 and a small ε₂.", "From 5.68 eV to 5.85 eV, ε₁ is negative for one polarisation and positive for another, and that is the widest of several such stretches. But to count as hyperbolic it has to be larger in size than ε₂ in both, and no such range is 0.05 eV wide. Within that stretch it comes nearest at 5.76 eV, where ε is −0.56 + 1.9i across c and 0.02 + 2.8i along c.", "The remaining notes are on the crystal's structure and ground state.", "Another structure of this formula, one from Alexandria in space group C2/c, lies 41 meV per atom below the crystal."]}, "run_times": {"this_property": ["r²SCAN single point with independent-particle optics (10 atoms, 192 k-points, 96-point k-mesh for the optics, 159 bands, k·p interpolation between the k-points): 2.3 min on 4 vCPUs (Intel Xeon)."]}}